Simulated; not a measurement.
{"formula": "UCl3·6H2O", "space_group": "P2/c", "property": "electric field gradients and quadrupole couplings", "method": {"name": "r²SCAN+rVV10", "program": "dft", "known_error": "In our tests on 74 crystals, none a known magnet or with a U, 83 quadrupole couplings lay typically 10% from the measured ones, but small ones can be far off, and in four salts with nearly degenerate d orbitals Fe's Mössbauer splittings were mostly 1.6 to 3 times too large."}, "notes": ["The gradients are for atoms at rest. Vzz is the tensor's principal value of largest size. A coupling is the size of eQVzz/h, for the isotope's tabulated quadrupole moment Q (Stone, IAEA, INDC(NDS)-0833, 2021). A site's number counts its element's sites in the structure's order.", "Spin–orbit coupling is left out, which can move the gradients at and beside U. In our tests it moved some heavy elements' by next to nothing, and Bi's in Bi₂Se₃ by over half.", "The gradients are those of the magnetic state, whose order, uneven filling of the orbitals or slight distortion can give a site a gradient or an asymmetry that the structure's symmetry forbids. Where it makes a site's atoms differ, the largest is given. An NQR line leaves out the hyperfine field of that order, which would split it.", "Our tests had no ²H. Where water or a CH₃, NH₃ or NH₄ group turns, a measured coupling is an average, and can be far smaller.", "The remaining notes are on the crystal's structure and ground state.", "A partly filled 5f shell has several states in r²SCAN, and a calculation can end in one that is up to 0.1 eV per atom above the lowest, with another gap and another ranking of the magnetic orders.", "The ground state's moments on uranium are the spins alone, without the orbital moments that spin–orbit coupling brings. The real moments on uranium, and their order, may be quite different, or they may vanish.", "r²SCAN puts the filled 5f levels of uranium too high and the empty ones too low, so the real gap may be much wider than r²SCAN's, as it was by 1.5 to 2 eV in our tests of three dioxides.", "With spin–orbit coupling a gap in r²SCAN+rVV10 is usually too narrow, so it needn't be nearer the real one than the gap without.", "r²SCAN+rVV10 can choose the wrong magnetic order, or give one to a crystal that really has none."], "caution": "Some of these results are doubtful; see the notes after them.", "structure": {"cell": {"a": 7.989, "b": 6.53, "c": 12.103, "beta": 127.49}, "sites": [["U", "2e", 0, 0.1484, 0.25], ["O", "4g", 0.0592, 0.4264, 0.1396], ["O", "4g", 0.2715, 0.0455, 0.2187], ["O", "4g", 0.3391, 0.3052, 0.4438], ["H", "4g", 0.0271, 0.4488, 0.8918], ["H", "4g", 0.2004, 0.4723, 0.1755], ["H", "4g", 0.2594, 0.091, 0.1369], ["H", "4g", 0.337, 0.0893, 0.7413], ["H", "4g", 0.378, 0.3442, 0.5347], ["H", "4g", 0.4719, 0.2634, 0.4626], ["Cl", "2f", 0.5, 0.62, 0.25], ["Cl", "4g", 0.2094, 0.1804, 0.9479]], "relaxed_in": "r²SCAN+rVV10", "starting_structure": "a calculated one from the Materials Project"}, "values": {"sites": {"U": {"Vzz_1e21_V_per_m2": null}, "O1": {"Vzz_1e21_V_per_m2": -14.1, "asymmetry": 0.71, "isotope": "17O", "quadrupole_coupling_size_MHz": 8.71, "highest_NQR_line_MHz": 2.42}, "O2": {"Vzz_1e21_V_per_m2": -14.4, "asymmetry": 0.73, "isotope": "17O", "quadrupole_coupling_size_MHz": 8.89, "highest_NQR_line_MHz": 2.46}, "O3": {"Vzz_1e21_V_per_m2": -14.3, "asymmetry": 0.71, "isotope": "17O", "quadrupole_coupling_size_MHz": 8.84, "highest_NQR_line_MHz": 2.45}, "H1": {"Vzz_1e21_V_per_m2": 3.47, "asymmetry": 0.14, "isotope": "2H", "quadrupole_coupling_size_MHz": 0.24, "highest_NQR_line_MHz": 0.188}, "H2": {"Vzz_1e21_V_per_m2": 3.67, "asymmetry": 0.13, "isotope": "2H", "quadrupole_coupling_size_MHz": 0.254, "highest_NQR_line_MHz": 0.198}, "H3": {"Vzz_1e21_V_per_m2": 3.52, "asymmetry": 0.14, "isotope": "2H", "quadrupole_coupling_size_MHz": 0.243, "highest_NQR_line_MHz": 0.191}, "H4": {"Vzz_1e21_V_per_m2": 3.8, "asymmetry": 0.12, "isotope": "2H", "quadrupole_coupling_size_MHz": 0.263, "highest_NQR_line_MHz": 0.205}, "H5": {"Vzz_1e21_V_per_m2": 3.68, "asymmetry": 0.13, "isotope": "2H", "quadrupole_coupling_size_MHz": 0.254, "highest_NQR_line_MHz": 0.199}, "H6": {"Vzz_1e21_V_per_m2": 3.6, "asymmetry": 0.13, "isotope": "2H", "quadrupole_coupling_size_MHz": 0.249, "highest_NQR_line_MHz": 0.195}, "Cl1": {"Vzz_1e21_V_per_m2": -0.79, "asymmetry": 0.79, "Vzz_axis": "along b", "isotope": "35Cl", "quadrupole_coupling_size_MHz": 1.57, "highest_NQR_line_MHz": 0.863}, "Cl2": {"Vzz_1e21_V_per_m2": 1.76, "asymmetry": 0.07, "Vzz_axis": "at 73° to the line to its nearest atom, an H", "isotope": "35Cl", "quadrupole_coupling_size_MHz": 3.47, "highest_NQR_line_MHz": 1.74}}}, "ground_state": {"method": "r²SCAN+rVV10", "program": "dft", "energy_above_hull_meV_per_atom": 3, "magnetic_order": "ferromagnetic", "kind_of_order_is_decided_in_this_method": false}, "notes_on_the_results": {"notes": ["In 10²¹ V/m², Vzz comes out as −19.7 (asymmetry 0.81) at U. That isn't given as a value, since the f shell may be partly filled, and this calculation can't be relied on for which of its orbitals are filled.", "By Löwdin's projections, Cl1's p orbital along the axis of Vzz holds 1.89 electrons, and the two across it 1.86 each on average; Cl2's p orbital along the axis of Vzz holds 1.82 electrons, and the two across it 1.86 each on average. These counts move charge from anions to cations, so they compare only between sites with like neighbours, and to about 0.03 electron. In our tests an imbalance of under 0.2 electron followed the gradient poorly.", "Where the asymmetry is near 1, Vzz's sign and axis say little.", "The remaining notes are on the crystal's structure and ground state.", "The magnetic order is undecided, since the lowest states are too close to rank with confidence."]}, "run_times": {"this_property": ["r²SCAN+rVV10 single point with electric field gradients (44 atoms, 80 k-points, spin-polarised): 99 s on 16 vCPUs (AMD EPYC).", "r²SCAN+rVV10 single point (44 atoms, 80 k-points, spin-polarised): 1.7 min on 16 vCPUs (AMD EPYC).", "Together these used 53 vCPU-minutes."]}}